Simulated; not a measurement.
{"formula": "In2Se2S", "space_group": "C2/m", "property": "band gap", "method": {"name": "HSE06, without phonons or spin–orbit coupling, but for the values that name the coupling", "program": "dft", "known_error": "In our tests on 150 semiconductors to which it gave 1 to 4 eV, HSE06 missed the measured gap by 0.3 eV on average, and was up to about 1 eV too narrow in ionic ones."}, "notes": ["HSE06's band edges were sought on its k-mesh, at points where the ground state's bands lie at or near their edges, and where its own levels pointed to a narrower gap. So a place that symmetry doesn't fix is usually taken from those bands, and is only rough.", "Coordinates of k are in the reciprocal axes of the conventional cell."], "caution": "The crystal's structure or ground state is in some doubt; see the notes after the results.", "structure": {"cell": {"a": 20.118, "b": 3.967, "c": 6.797, "beta": 88.14}, "sites": [["In", "4i", 0.1189, 0, 0.4444], ["In", "4i", 0.3357, 0, -0.0011], ["Se", "4i", 0.1009, 0, 0.8141], ["Se", "4i", 0.4396, 0, 0.7226], ["S", "4i", 0.2209, 0, 0.2099]], "relaxed_in": "r²SCAN+rVV10", "starting_structure": "a calculated one from the Alexandria database"}, "values": {"band_gap_eV": 1.99, "gap_type": "indirect", "valence_top_at": "near k = (0.5, 0.2, −0.19)", "conduction_bottom_at": "Γ", "least_direct_gap_eV": 2.14, "least_direct_gap_at": "Γ", "band_gap_with_spin_orbit_eV": 1.98}, "ground_state": {"method": "r²SCAN+rVV10", "program": "dft", "energy_above_hull_meV_per_atom": 45, "band_gap_eV": 1.55, "magnetic_order": "none"}, "notes_on_the_results": {"notes": ["The gap with spin–orbit coupling is HSE06's, less the 0.01 eV that the coupling takes from the gap in r²SCAN on this structure.", "The remaining notes are on the crystal's structure and ground state.", "The crystal's relaxation moved far from the starting structure."]}, "run_times": {"this_property": ["HSE06 single point with band energies (10 atoms, 36 k-points, bands at 8 k-points): 30 s on 16 vCPUs (AMD EPYC).", "r²SCAN single point, 2 runs (10 atoms): 8 s (36 k-points) and 16 s (144 k-points) on 4 vCPUs (AMD EPYC).", "r²SCAN single point with band energies (10 atoms, 36 k-points, bands at 99 k-points): 9 s on 16 vCPUs (AMD EPYC).", "r²SCAN single point with band energies, 2 runs (10 atoms, 36 k-points): 8 s (bands at 15 k-points) and 17 s (bands at 59 k-points) on 4 vCPUs (AMD EPYC).", "r²SCAN+SOC single point with band energies (10 atoms, 36 k-points, with a search for the band edges over many further k-points): 14 s on 16 vCPUs (AMD EPYC).", "Together these used 17 vCPU-minutes.", "Of these, the runs added for a study of the band edges with spin–orbit coupling (methods run: r²SCAN, r²SCAN+SOC) used 9.4 vCPU-minutes.", "A calculation may also rest on runs that weren't added for it."]}}